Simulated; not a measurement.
{"formula": "BaAg2SiSeS3", "space_group": "P1", "property": "second-order optical susceptibility", "method": {"name": "r²SCAN perturbation theory to third order, for the electrons at low frequency with the ions held", "program": "The DFT code, with our own scripts for the figures over directions", "known_error": "In our tests on CdTe, ZnGeP₂, GaAs and ZnO, whose gaps in r²SCAN are under 1.5 eV, the largest entries were 1.2, 1.2, 1.35 and 3.2 times those measured with infrared light (ZnO's by Zu et al., arXiv:2304.14532), and a smaller entry was far rougher."}, "notes": ["The response has local fields but no excitons, and keeps r²SCAN's own gap, which is about 1.2 eV on its k-mesh, though a mesh can miss the band edges.", "d is half of χ⁽²⁾, in Voigt's notation with x along a and y in the plane of a and b. Symmetry, and Kleinman's at low frequency, gives the entries that aren't listed, and all change sign in the inverted crystal.", "A powder's d is Kurtz and Perry's root mean square over orientations, which ignores phase matching. The largest d is a size, without its sign.", "The remaining notes are on the crystal's structure and ground state.", "r²SCAN puts Cu's and Ag's filled d levels too high, so such a compound's gap is typically 0.6 to 1.1 eV too narrow, and can close."], "structure": {"cell": {"a": 6.281, "b": 6.321, "c": 6.324, "alpha": 112.42, "beta": 115.09, "gamma": 100.22}, "sites": [["Ag", "1a", 0, 0, 0], ["Ag", "1a", 0.4065, 0.3794, 0.0031], ["Ba", "1a", 0.1975, 0.6912, 0.4895], ["Si", "1a", 0.7175, 0.2086, 0.5144], ["Se", "1a", 0.3735, 0.8588, 0.1276], ["S", "1a", 0.0491, 0.1761, 0.514], ["S", "1a", 0.6756, 0.5319, 0.5027], ["S", "1a", 0.7337, 0.2253, 0.8648]], "relaxed_in": "r²SCAN", "starting_structure": "a calculated one from the Open Quantum Materials Database"}, "values": {"powder_d_pm_per_V": 6.31, "largest_d_with_pump_and_harmonic_polarised_alike_pm_per_V": 10.4, "light_polarised_for_that_d": "at θ = 81° from z and φ = −3° from x", "d_pm_per_V": {"d11": 9.67, "d22": 6.35, "d23": -5.94, "d13": -3.17, "d12": -3.05, "d31": 2.62, "d33": 1.28, "d16": -0.57, "d32": -0.53, "d14": -0.35}, "refractive_indices_for_light_polarised": {"at θ = 85° from z and φ = −137° from x": 2.315, "at θ = 50° from z and φ = 129° from x": 2.428, "at θ = 41° from z and φ = −40° from x": 2.486}, "miller_ratio_pm_per_V": 0.057}, "ground_state": {"method": "r²SCAN", "program": "dft", "energy_above_hull_meV_per_atom": 6, "magnetic_order": "none"}, "notes_on_the_results": {"notes": ["Miller's ratio is the powder's d over the cube of the mean linear susceptibility. The run bounds its own numerical error at 0.02 pm/V in an entry of d."]}, "run_times": {"this_property": ["r²SCAN DFPT Raman tensors and χ⁽²⁾ with their ground state (8 atoms, 4×4×4 k-mesh, 6×6×6 k-mesh for the density and further k-points of its own for the field's response): 7.5 min on 16 vCPUs (Intel Xeon)."]}}